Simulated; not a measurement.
{"formula": "Fe3Ni12Ge", "space_group": "P4/mmm", "property": "orbital make-up of the electronic states", "method": {"name": "r²SCAN, with Löwdin's projections of the states", "program": "our DFT code", "known_error": "In our tests on 61 crystals, our DFT code and VASP agreed within 0.05 eV on a centre and 1 point on a share nine times in ten, but another choice of orbitals often changes a share by 10 to 60% of itself, and typically moves a centre by 0.1 eV, or by 0.3 for an early metal's d and 0.7 for a metal's p."}, "notes": ["Our DFT code projects the states on free atoms' orbitals, made orthogonal by Löwdin's method, and our own script averages over energy, so counts and shares are approximate.", "A shell's centre is the mean energy of the middle 80% of its filled states, over all its element's atoms, and its marks are the means around their 10% and 90% points. Its count includes its share of the bonds, so a formally empty shell has one too.", "Energies are from the Fermi level, and states are counted down to −12 eV, or −17 for Ge 4s and Ge 4p. A shell may have gaps between its marks, so its centre is a mean and needn't be a level. Weight in a distant band can pull a mark far out, and the centre too.", "Densities of states are of both spins, and are converged to about 5%, except beside narrow peaks and in dips. Those at the Fermi level are averaged over about 0.1 eV, so beside a steep edge they take in its tail.", "The rest of the states lies in shells that aren't named, such as most elements' outer s, or in no orbital, as between the atoms. Most metals' empty p shells aren't projected on, so their neighbours' counts and shares take in part of that weight.", "The remaining notes are on the crystal's structure and ground state.", "r²SCAN puts the magnetic metals Cr, Fe and Co too low in energy beside many of their compounds, so one that has been made can seem unstable, most of all where that element is among its competing phases.", "r²SCAN can give a metal moments that are too large, or that the real one lacks, and can choose the wrong order."], "caution": "The crystal's structure or ground state is in some doubt; see the notes after the results.", "structure": {"cell": {"a": 3.52, "c": 14.085}, "sites": [["Fe", "1a", 0, 0, 0], ["Fe", "2g", 0, 0, 0.2488], ["Ni", "1c", 0.5, 0.5, 0], ["Ni", "1d", 0.5, 0.5, 0.5], ["Ni", "2h", 0.5, 0.5, 0.2493], ["Ni", "4i", 0, 0.5, 0.1244], ["Ni", "4i", 0, 0.5, 0.3727], ["Ge", "1b", 0, 0, 0.5]], "relaxed_in": "r²SCAN", "starting_structure": "a calculated one from the Alexandria database"}, "values": {"filled_shells": {"Fe 3d": {"electrons_per_atom": 6.6, "centre_eV": -3.85, "lower_mark_eV": -5.6, "upper_mark_eV": -1.5}, "Ni 3d": {"electrons_per_atom": 8.8, "centre_eV": -2.43, "lower_mark_eV": -4.4, "upper_mark_eV": -1.0}, "Ge 4s": {"electrons_per_atom": 1.5, "centre_eV": -9.95, "lower_mark_eV": -11.9, "upper_mark_eV": -3.5}, "Ge 4p": {"electrons_per_atom": 3.2, "centre_eV": -5.03, "lower_mark_eV": -7.4, "upper_mark_eV": -1.9}}, "states_at_the_fermi_level_per_eV_per_atom": 0.59, "mean_states_per_eV_per_atom_in_ranges_from_the_fermi_level": {"−1.5 to 0 eV": 1.23, "−0.3 to 0 eV": 0.48, "0 to 0.3 eV": 0.61, "0 to 1.5 eV": 0.85}, "shares_at_the_fermi_level_percent": {"Ni 3d": 81, "Fe 3d": 6, "Ge 4p": 2, "the rest": 10}, "states_at_the_fermi_level_per_eV_per_atom_of_its_element": {"Fe 3d": 0.2, "Ni 3d": 0.63, "Ge 4s": 0.036, "Ge 4p": 0.22}}, "ground_state": {"method": "r²SCAN", "program": "our DFT code", "energy_above_hull_meV_per_atom": 8, "magnetic_order": "ferromagnetic", "kind_of_order_is_decided_in_this_method": false}, "notes_on_the_results": {"notes": ["Within 1.5 eV of the Fermi level the density of states, per eV and atom and averaged over about 0.1 eV, is highest (3.04) at the lower end of that range. Within 1.5 eV of the Fermi level it is lowest (0.40) at the upper end of that range.", "The remaining notes are on the crystal's structure and ground state.", "The magnetic order is undecided, since the lowest states are too close to rank with confidence."]}, "run_times": {"this_property": ["Our DFT code, r²SCAN single point with density of states (16 atoms, 300 k-points, 1,805-point k-mesh for the density of states, spin-polarised): 76 s on 16 vCPUs (AMD EPYC)."]}}